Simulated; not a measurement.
{"formula": "InS", "space_group": "Pnnm", "property": "core-level binding energy in X-ray photoemission", "of": {"line": "In 3d5/2"}, "method": {"name": "HSE06 without the valence electrons' spin–orbit coupling, with a core electron taken out of one atom in a supercell of 32 atoms, and the valence electrons relaxed (ΔSCF)", "program": "dft", "known_error": "In our tests without moments, this calculation in HSE06 put 15 measured lines of elements past Ti too low by 0.4 to 2.8 eV, so only differences between one element's crystals should be set against measurements."}, "notes": ["The hole leaves the supercell charged. The DFT code adds 0.29 eV for its periodic images, with the electrons' permittivity of 6.8 to 9.5 that it gives in r²SCAN.", "Counted from the valence band's top, an energy tells as much of that top as of the atom's charge, and a spectrum that is counted from the Fermi level would lie higher.", "The energies are the calculation's own, with no measured line to set their scale. In the supercell, the DFT code's search for a lower state of the electrons was off. Satellites, vibrations and surfaces are left out.", "The remaining notes are on the crystal's structure and ground state.", "The gap in r²SCAN is typically 20 to 30% too narrow, by our tests."], "caution": "The crystal's structure or ground state is in some doubt; see the notes after the results.", "values": {"binding_energy_from_the_valence_band_top_eV": 441.03, "counted_from": "the valence band's top"}, "structure": {"cell": {"a": 4.703, "b": 10.658, "c": 3.964}, "sites": [["In", "4g", 0.124, 0.1194, 0], ["S", "4g", 0.0417, 0.6552, 0]], "relaxed_in": "r²SCAN", "starting_structure": "a measured one from the Crystallography Open Database"}, "ground_state": {"method": "r²SCAN", "program": "dft", "energy_above_hull_meV_per_atom": 0, "magnetic_order": "none"}, "notes_on_the_results": {"notes": ["The same calculation in plain r²SCAN gives 443.68 eV. Part of that difference is the core's own, and alike in all of the element's crystals.", "The energies include +0.17 eV, by which a finer search of the k-points moves their zero in the ground state's own functional.", "The remaining notes are on the crystal's structure and ground state.", "Its volume ends 7% larger than in the measured structure from which it began, which is beyond the usual error."]}, "run_times": {"this_property": ["HSE06 single point (8 atoms, 64 k-points): 19 s on 16 vCPUs (AMD EPYC).", "r²SCAN DFPT permittivity and Born charges with their ground state (8 atoms, 100 k-points, further k-points of its own for the field's response): 18 s on 16 vCPUs (AMD EPYC).", "pydefect, image-charge correction: 2 s on 4 vCPUs (Intel Xeon).", "HSE06 ΔSCF core-level binding energy from a ground state and a spin-polarised core-hole run (32 atoms, 16 k-points): 12 min on 32 vCPUs (AMD EPYC).", "r²SCAN single point (8 atoms, 64 k-points): 4 s on 4 vCPUs (AMD EPYC).", "r²SCAN ΔSCF core-level binding energy from a ground state and a spin-polarised core-hole run (32 atoms, 16 k-points): 34 s on 16 vCPUs (AMD EPYC).", "Together these used 6.8 vCPU-hours."]}}